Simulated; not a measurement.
{"formula": "Zr7O8N4", "space_group": "P-1", "property": "orbital make-up of the electronic states", "method": {"name": "r²SCAN, with Löwdin's projections of the states", "program": "our DFT code", "known_error": "In our tests on 61 crystals, our DFT code and VASP agreed within 0.05 eV on a centre and 1 point on a share nine times in ten, but another choice of orbitals often changes a share by 10 to 60% of itself, and typically moves a centre by 0.1 eV, or by 0.3 for an early metal's d and 0.7 for a metal's p."}, "notes": ["Our DFT code projects the states on free atoms' orbitals, made orthogonal by Löwdin's method, and our own script averages over energy, so counts and shares are approximate.", "A shell's centre is the mean energy of the middle 80% of its filled states, over all its element's atoms, and its marks are the means around their 10% and 90% points. Its count includes its share of the bonds, so a formally empty shell has one too.", "What a shell has below the lowest energy that is counted, as in the 2s bands of N, O and F, is left out, so its count can be short.", "Energies are from the valence-band top, and states are counted down to −12 eV. A shell may have gaps between its marks, so its centre is a mean and needn't be a level. Weight in a distant band can pull a mark far out, and the centre too.", "The shares of the highest filled and the lowest empty state are means over any states that are degenerate with them. Those within 0.3 eV can differ, since a flatter band nearby can outweigh that state.", "The rest of the states lies in shells that aren't named, such as most elements' outer s, or in no orbital, as between the atoms. Most metals' empty p shells aren't projected on, so their neighbours' counts and shares take in part of that weight.", "The remaining notes are on the crystal's structure and ground state.", "The gap in r²SCAN is typically 20 to 30% too narrow, by our tests."], "structure": {"cell": {"a": 6.164, "b": 6.221, "c": 6.424, "alpha": 100.48, "beta": 99.8, "gamma": 99.23}, "sites": [["Zr", "1a", 0, 0, 0], ["Zr", "2i", 0.1584, 0.6138, 0.3226], ["Zr", "2i", 0.2797, 0.1271, 0.6182], ["Zr", "2i", 0.396, 0.6772, 0.8664], ["O", "2i", 0.0558, 0.6726, 0.8906], ["O", "2i", 0.1836, 0.4284, 0.5705], ["O", "2i", 0.3231, 0.0812, 0.9511], ["O", "2i", 0.4223, 0.8305, 0.5929], ["N", "2i", 0.0695, 0.9245, 0.317], ["N", "2i", 0.4334, 0.593, 0.1814]], "relaxed_in": "r²SCAN", "starting_structure": "a calculated one from the Materials Project"}, "values": {"filled_shells": {"Zr 4d": {"electrons_per_atom": 1.8, "centre_eV": -3.57, "lower_mark_eV": -5.2, "upper_mark_eV": -1.3}, "O 2p": {"electrons_per_atom": 4.9, "centre_eV": -3.5, "lower_mark_eV": -5.1, "upper_mark_eV": -1.5}, "N 2p": {"electrons_per_atom": 4.2, "centre_eV": -1.84, "lower_mark_eV": -4.1, "upper_mark_eV": -0.6}}, "shares_within_0.3_eV_of_the_valence_band_top_percent": {"N 2p": 72, "O 2p": 14, "Zr 4d": 10, "the rest": 4}, "shares_within_0.3_eV_of_the_conduction_band_bottom_percent": {"Zr 4d": 84, "O 2p": 7, "N 2p": 5, "the rest": 4}, "shares_of_the_highest_filled_state_percent": {"N 2p": 76, "O 2p": 14, "Zr 4d": 6, "the rest": 4}, "shares_of_the_lowest_empty_state_percent": {"Zr 4d": 83, "O 2p": 7, "N 2p": 4, "the rest": 6}}, "ground_state": {"method": "r²SCAN", "program": "our DFT code", "energy_above_hull_meV_per_atom": 18, "magnetic_order": "none"}, "run_times": {"this_property": ["Our DFT code, r²SCAN single point with density of states (19 atoms, 100 k-points, 900-point k-mesh for the density of states): 39 s on 16 vCPUs (AMD EPYC)."]}}